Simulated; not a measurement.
{"material": "amorphous As₃₈Ge₃₂Te₃₀", "family": "selector and phase-change alloys", "design": {"base": "As", "second": "Ge", "second_percent": 32, "third": "Te", "third_percent": 30, "fourth": null, "fourth_percent": 0}, "nominal_atomic_percent": {"As": 38.0, "Ge": 32.0, "Te": 30.0}, "method": "One cell of this glass, which learned potentials quenched from the melt and DFT then relaxed. One cell's values scatter about the glass's. The melts were cooled under a load, which was chosen to bring six trial glasses near their measured densities. So fast a quench leaves more disorder than a real glass has, and the composition may really crystallise or unmix. VASP then calculated the cells in r²SCAN+rVV10 at one k-point, without spin. A learned potential proposes how the ions follow a strain or a field, and directions in which it slides are pinned. That can leave one cell's modulus a fifth too high. The moduli are Voigt's averages, an upper bound. Neighbours are counted within 0.4 Å of the sum of their covalent radii but not across four-membered rings, and their means are over the atoms. The mean bond length averages each kind of bond's median. The formation energy is from the elements' crystals and molecules, with no correction. The electrons' responses are plain r²SCAN's. The spectrum is of independent electrons on a finer mesh, with the empty bands raised by HSE06's shift. Tauc's line is fitted where α is 100,000 to 400,000 per cm. The index is at 1550 nm, from that spectrum alone. The index leaves out the defects' absorption, below the Tauc gap or under 0.25 eV in r²SCAN. A nearly gapless cell's index can be a fifth from the others'.", "check_against_measurements": {"summary": "Against measurements on chalcogenide films and glasses, this method's mean error, and its root-mean-square error in a change, were: density 3% low and 4% (32 cases, and 1 with no value); Young's modulus 14% low and 20% (32 cases); index 7% high and 11% (18 cases); dielectric constant κ 4% high and 24% (8 cases, and 2 with no value); Tauc gap 22% low and 29% (27 cases). Over amorphous materials of all sorts, they were 1% high and 2% for 50 bond lengths, and 1% high and 13% for 53 coordination numbers. Between like materials the Tauc gap did no better than predicting no change. There were too few cases to judge dielectric constant κ. No formation energy or thermal conductivity was compared.", "properties": {"density": {"bar": "met", "least_change_taken_as_resolved": "10%"}, "Young's modulus": {"bar": "missed, with an error in a change of 20%, against a bar of 13% and 44% for predicting no change", "least_change_taken_as_resolved": "22%"}, "refractive index": {"bar": "missed, with an error in a change of 11%, against a bar of 3.5% and 22% for predicting no change", "least_change_taken_as_resolved": "13%"}, "mean bond length": {"bar": "missed, with an error in a change of 2.7% among films, against a bar of 2% and 22% for predicting no change", "least_change_taken_as_resolved": "4%"}, "mean coordination number": {"bar": "missed, with an error in a change of 13% (15% among films), against a bar of 10% and 69% for predicting no change", "least_change_taken_as_resolved": "17%"}}, "failed": {"Tauc gap, between like materials": "an error in a change of 29%, against a bar of 9% and 24% for predicting no change"}}, "atoms_in_the_cell": {"As": 38, "Ge": 32, "Te": 30}, "density_g_per_cm3": 5.115, "youngs_modulus_gpa": 30.292, "mean_coordination": 3.02, "mean_bond_length_angstrom": 2.56, "formation_energy_ev_per_atom": 0.086, "refractive_index": 4.185, "tauc_gap_ev": 0.669, "bulk_modulus_gpa": 21.479, "shear_modulus_gpa": 11.973, "hse06_gap_between_levels_at_gamma_ev": 0.89, "failures": ["It gave no response to a field. The electrons didn't reach self-consistency."], "structure_from_the_learned_potential": {"cubic_cell_side_angstrom": 14.249, "positions_angstrom": {"As": [[8.147, 13.492, 12.526], [7.76, 9.044, 5.278], [2.074, 6.715, 2.346], [11.717, 6.795, 6.678], [2.216, 4.426, 0.095], [5.651, 0.084, 0.989], [8.729, 7.627, 8.46], [8.886, 9.506, 0.131], [13.102, 13.776, 0.066], [14.229, 1.972, 11.999], [12.02, 8.685, 12.484], [7.446, 2.403, 5.963], [14.185, 7.709, 1.605], [12.909, 5.697, 2.267], [9.515, 3.689, 6.412], [11.013, 6.866, 9.048], [12.727, 11.053, 6.647], [11.433, 1.245, 0.665], [9.08, 13.278, 10.203], [14.174, 6.555, 6.915], [9.03, 9.883, 7.27], [12.269, 11.673, 1.017], [5.459, 2.224, 13.972], [12.74, 3.025, 13.676], [5.497, 11.124, 0.299], [9.092, 5.341, 4.595], [4.558, 1.65, 7.909], [3.202, 7.692, 12.865], [2.371, 13.46, 1.239], [2.129, 4.48, 9.456], [3.868, 7.777, 1.017], [13.38, 8.966, 3.586], [2.188, 2.295, 13.076], [6.523, 8.906, 14.158], [9.605, 8.036, 12.49], [0.072, 4.738, 5.275], [5.259, 4.901, 2.871], [8.657, 2.431, 2.504]], "Ge": [[6.414, 3.413, 8.047], [0.66, 10.063, 7.17], [0.233, 14.245, 2.013], [7.535, 3.246, 0.471], [3.745, 0.891, 2.309], [2.415, 2.794, 7.704], [4.511, 10.285, 6.349], [0.027, 3.964, 10.533], [10.66, 11.786, 3.612], [12.197, 8.84, 10.016], [3.975, 3.218, 1.45], [7.227, 3.817, 3.97], [0.696, 8.358, 5.415], [2.413, 10.822, 10.771], [7.354, 13.32, 6.825], [6.194, 13.786, 4.699], [12.869, 12.399, 11.14], [11.143, 9.134, 6.183], [3.316, 10.178, 1.001], [7.399, 0.331, 2.669], [6.572, 6.11, 9.591], [0.064, 10.998, 2.518], [11.764, 11.067, 12.949], [11.488, 4.952, 12.507], [3.414, 3.326, 11.199], [9.993, 0.834, 12.963], [13.248, 2.965, 6.663], [2.542, 11.576, 2.924], [0.019, 3.973, 1.138], [5.214, 8.99, 12.029], [7.966, 6.768, 6.227], [9.3, 11.333, 12.783]], "Te": [[1.566, 9.899, 13.209], [9.965, 8.932, 3.802], [3.053, 8.055, 4.44], [0.55, 8.777, 9.508], [8.586, 9.813, 10.782], [8.119, 0.879, 8.596], [2.6, 4.341, 5.613], [9.032, 12.788, 1.769], [5.017, 8.312, 9.545], [11.431, 0.389, 10.697], [4.444, 1.069, 10.428], [10.82, 5.872, 0.695], [5.561, 5.912, 6.92], [5.112, 5.063, 12.069], [14.04, 6.0, 12.11], [12.217, 3.774, 8.926], [13.506, 13.018, 4.085], [0.254, 2.311, 3.094], [4.974, 11.616, 11.985], [6.966, 5.713, 1.072], [1.047, 13.14, 10.754], [2.438, 11.892, 7.065], [8.833, 3.108, 12.428], [6.177, 11.466, 8.168], [4.05, 0.935, 4.889], [5.39, 11.409, 3.966], [11.274, 2.194, 5.177], [9.753, 12.663, 6.034], [11.547, 11.226, 9.031], [0.594, 1.018, 7.172]]}}, "structure_relaxed_by_dft": {"cubic_cell_side_angstrom": 14.295, "positions_angstrom": {"As": [[8.18, 13.552, 12.664], [7.809, 9.004, 5.354], [2.101, 6.689, 2.387], [11.868, 6.819, 6.702], [2.144, 4.475, 0.072], [5.659, 0.118, 0.909], [8.878, 7.615, 8.582], [8.965, 9.582, 0.153], [13.164, 13.871, 0.042], [14.208, 1.983, 11.984], [12.102, 8.703, 12.528], [7.461, 2.322, 6.014], [14.259, 7.694, 1.649], [12.887, 5.713, 2.272], [9.543, 3.616, 6.369], [11.177, 6.816, 9.082], [12.756, 11.166, 6.736], [11.437, 1.23, 0.67], [9.057, 13.286, 10.294], [0.045, 6.599, 6.931], [9.132, 9.775, 7.334], [12.338, 11.734, 0.977], [5.479, 2.28, 13.993], [12.73, 3.021, 13.699], [5.557, 11.202, 0.402], [8.995, 5.331, 4.673], [4.585, 1.501, 7.902], [3.104, 7.889, 13.002], [2.354, 13.45, 1.242], [2.105, 4.389, 9.379], [3.854, 7.827, 1.066], [13.41, 8.987, 3.568], [2.088, 2.324, 13.094], [6.611, 8.947, 14.263], [9.662, 8.086, 12.555], [0.187, 4.861, 5.203], [5.177, 4.812, 2.959], [8.608, 2.413, 2.534]], "Ge": [[6.433, 3.31, 8.129], [0.664, 10.178, 7.221], [0.237, 0.009, 2.03], [7.525, 3.306, 0.514], [3.741, 0.867, 2.25], [2.454, 2.687, 7.65], [4.448, 10.334, 6.306], [14.258, 3.93, 10.425], [10.718, 11.824, 3.697], [12.369, 8.795, 10.053], [3.933, 3.21, 1.417], [7.167, 3.756, 4.04], [0.7, 8.475, 5.439], [2.438, 11.02, 10.893], [7.398, 13.254, 6.775], [6.223, 13.767, 4.666], [12.931, 12.468, 11.121], [11.276, 9.16, 6.246], [3.351, 10.241, 1.155], [7.397, 0.292, 2.623], [6.56, 6.116, 9.8], [0.07, 11.031, 2.471], [11.886, 11.105, 12.959], [11.516, 4.956, 12.504], [3.331, 3.255, 11.173], [9.98, 0.904, 13.008], [13.309, 3.036, 6.466], [2.527, 11.65, 3.086], [14.248, 3.988, 1.113], [5.184, 9.125, 12.207], [7.954, 6.739, 6.392], [9.406, 11.406, 12.852]], "Te": [[1.578, 10.14, 13.362], [10.068, 8.94, 3.918], [3.065, 8.101, 4.482], [0.689, 8.87, 9.549], [8.708, 9.861, 10.829], [8.086, 0.771, 8.626], [2.686, 4.303, 5.594], [9.192, 12.928, 1.746], [5.15, 8.421, 9.735], [11.342, 0.368, 10.707], [4.306, 0.959, 10.425], [10.884, 5.979, 0.605], [5.553, 5.846, 7.218], [5.006, 5.057, 11.978], [14.076, 5.981, 12.023], [12.213, 3.67, 8.762], [13.486, 13.03, 4.054], [0.371, 2.343, 3.092], [4.964, 11.774, 12.144], [6.903, 5.738, 1.247], [1.022, 13.32, 10.696], [2.478, 12.012, 7.076], [8.805, 3.191, 12.472], [6.217, 11.39, 8.125], [3.999, 0.767, 4.838], [5.473, 11.34, 3.949], [11.362, 2.454, 4.833], [9.873, 12.988, 5.993], [11.558, 11.158, 9.125], [0.549, 1.019, 6.998]]}}, "run_times": ["melt and quench on a learned NEP in LAMMPS, and an anneal on PET-MAD-S 1.6, 6 runs (100 atoms): 740 to 956 s each on 4 vCPUs (AMD EPYC, Intel Xeon).", "r²SCAN+rVV10 relaxation in VASP, 6 runs (100 atoms): 595 to 1,303 s each on 16 vCPUs (AMD EPYC, Intel Xeon).", "r²SCAN response to a field in VASP, with no result, 2 runs: 50 to 3,331 s each on 16 vCPUs (AMD EPYC, Intel Xeon).", "r²SCAN+rVV10 elastic constants in VASP, 6 runs (100 atoms): 600 to 1,079 s each on 16 vCPUs (AMD EPYC, Intel Xeon).", "HSE06 levels in VASP, 4 runs (100 atoms): 143 to 204 s each on 16 vCPUs (AMD EPYC, Intel Xeon).", "r²SCAN optical spectrum in VASP, 4 runs (100 atoms): 357 to 534 s each on 16 vCPUs (AMD EPYC, Intel Xeon).", "r²SCAN response to a field in VASP, 2 runs (100 atoms): 1,459 to 2,982 s each on 16 vCPUs (AMD EPYC, Intel Xeon).", "r²SCAN+rVV10 force constants in VASP, 2 runs (100 atoms): 435 to 467 s each on 16 vCPUs (AMD EPYC)."]}